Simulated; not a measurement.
{"title": "Diffusion of Sn through RhAl, by Rh vacancies", "series": ["Guests in RhAl, on the Rh site", "Sn in intermetallic compounds, on a host atom's site"], "method": "Plane-wave PAW DFT in our DFT code, in a neutral periodic cell of the ideal crystal, of fixed size, at 0 K, with no zero-point energy or spin–orbit coupling. The learned potential PET-OMat-S 1.0 proposed starting structures, and gives none of the values. r²SCAN relaxed them with quicker settings: a 2×2×2 k-mesh, a smearing of 0.2 eV, coarser grids, larger cores for a host's late metals, and plane waves that fade out around 390 eV. r²SCAN's energies are single points at those structures, on a 8×8×8 mesh (interpolated from a coarser one) with that cutoff at 450 eV and a search for lower electronic and magnetic states, and are extrapolated from a smearing of 0.1 eV to none. PBEsol, RPBE and optB86b-vdW gave single points on the coarse mesh, with spin only where r²SCAN has moments and with those structures stretched to each one's own lattice, and take r²SCAN's correction for the mesh.", "search": "The potential found 6 forms and tried 42 paths between them. r²SCAN then made 7 relaxations, screened the saddles that could matter by single points, and made 4 climbing-image elastic bands, from bent starts. No saddle's vibrations were calculated. The search allows one vacancy, within 5.4 Å of the guest, and at most one host atom on a wrong site, so it leaves out clusters of vacancies. This is diffusion through the perfect lattice, while in a real film grain boundaries are often much faster.", "definitions": "The migration barrier is the highest saddle of the lowest path found on which the guest can travel without end, over the defect's lowest form. The pair has to travel as a whole, so the vacancy must also get round the guest, or leave it and come back. A binding energy is positive where the two attract. The activation energies are the highest saddle over the lone guest on its site, with and without the cost of making the vacancy, and hold at low temperature while few guests are paired. But where a vacancy costs less than the binding energy, most guests on these sites are paired in equilibrium, so the one with equilibrium vacancies counts from the pair, and equals the migration barrier. Clusters aren't allowed for. A guest that prefers another sort of site has to pay that difference too. A removed host atom goes to a reservoir at either of two limits. Each is where the host meets that pure element (face-centred cubic Rh; face-centred cubic Al) or, if that comes first, where the other element's vacancies cost nothing. Each method has its own limits, which are named as in r²SCAN. These are outer bounds, which ignore antisites, the host's other compounds and any that the guest would form. A relaxation volume is by how much the defect would swell a free crystal, and directions are on the conventional cell's three axes.", "known_errors": "Against measurements, the main method's activation energies with equilibrium vacancies, taken at a pure element's chemical potential or midway between the two and not at these records' narrower limits, were 51% off on average (2.25 eV, and at worst 101% too high, for Mo in MoSi₂) for 10 cases in TiC, ZrC, NbC, NiAl, MoSi₂, TiSi₂, CoSi₂ and TiN, and 9 were too high. That misses our mark for the values. The other functionals erred alike. The cell's size and the search's limits explain a part. The rest, which wasn't tested, is probably that real samples are off stoichiometry, and diffuse by clusters of defects or along boundaries. So diffusion in a real film may be many decades faster. The barrier wasn't checked apart from the other terms. In tests, a final mesh 1.6 times as dense moved 9 barriers by 0.01 eV on average (0.4% of their size, and 0.03 eV at most), and 21 vacancies' formation energies by 0.03 eV on average (1.4% of their size, and 0.13 eV at most). Cells of twice the size moved 14 barriers by 0.09 eV on average (3.0% of their size, and 0.39 eV at most), and 12 vacancies' formation energies by 0.07 eV on average (2.3% of their size, and 0.29 eV at most). VASP in our DFT code's place moved 7 barriers by 0.01 eV on average (0.3% of their size, and 0.02 eV at most), and 4 vacancies' formation energies by 0.01 eV on average (0.3% of their size, and 0.02 eV at most). The search can miss a lower path or form. Of 53 routes that a test searched again, twice as hard and with other potentials, 4 ended with a saddle or a resting form over 0.1 eV lower, and 2 with one that much higher, by up to 23% of the barrier. Binding energies are less sure in proportion. The denser mesh moved 7 of them by 0.03 eV on average (9% of their size, and 0.06 eV at most), and the larger cells moved 10 by 0.04 eV (10%, and 0.14 eV at most).", "doubts": ["Some of these results are doubtful; see the notes after them."], "host": {"name": "RhAl", "structure": "CsCl type", "space_group": "Pm-3m (221)", "r²SCAN lattice constants, Å": [2.979, 2.979, 2.979], "r²SCAN bulk modulus, GPa": 213, "supercell": "108 sites, at least 12.64 Å from their images", "formation energy, eV per atom": {"r²SCAN": -1.16, "PBEsol": -1.09, "RPBE": -1.06, "optB86b-vdW": -1.07}, "r²SCAN mean Bader charges, e": {"Rh": -2.15, "Al": 2.15}, "r²SCAN chemical potentials, in eV from the pure elements'": {"Rh-rich (where Al vacancies cost nothing)": {"Rh": -0.2, "Al": -2.13}, "Al-rich (where Rh vacancies cost nothing)": {"Rh": -1.98, "Al": -0.34}}}, "values": {"migration barrier, eV": {"r²SCAN": 3.74, "PBEsol": 3.57, "RPBE": 3.17, "optB86b-vdW": 3.32}, "vacancy's formation energy, eV": {"against pure Rh": {"r²SCAN": 1.98, "PBEsol": 1.94, "RPBE": 1.82, "optB86b-vdW": 1.85}, "Rh-rich (where Al vacancies cost nothing)": {"r²SCAN": 1.78, "PBEsol": 1.94, "RPBE": 1.59, "optB86b-vdW": 1.73}, "Al-rich (where Rh vacancies cost nothing)": {"r²SCAN": 0.0, "PBEsol": 0.0, "RPBE": 0.0, "optB86b-vdW": 0.0}}, "activation energy with equilibrium vacancies, eV": {"Rh-rich (where Al vacancies cost nothing)": {"r²SCAN": 4.89, "PBEsol": 4.99, "RPBE": 4.32, "optB86b-vdW": 4.6}, "Al-rich (where Rh vacancies cost nothing)": {"r²SCAN": 3.74, "PBEsol": 3.57, "RPBE": 3.17, "optB86b-vdW": 3.32}}, "binding energy of the lowest pair, eV": {"r²SCAN": 0.63, "PBEsol": 0.52, "RPBE": 0.44, "optB86b-vdW": 0.44}, "activation energy at a fixed concentration of vacancies, eV": {"r²SCAN": 3.11, "PBEsol": 3.05, "RPBE": 2.73, "optB86b-vdW": 2.87}, "r²SCAN binding energy of a pair 5.16 Å apart, partly with the quicker settings, eV": 0.33, "the path's highest hop that moves the guest": {"in which": "an atom of Al moves 2.45 Å and the guest moves 2.29 Å", "its top over the lowest pair, eV": {"r²SCAN": 1.24, "PBEsol": 1.08, "RPBE": 0.95, "optB86b-vdW": 0.98}}, "directions": "That barrier is for travel in all three dimensions.", "agreement": "r²SCAN, PBEsol, RPBE and optB86b-vdW put the migration barrier from 3.17 to 3.74 eV, a spread of 15% of r²SCAN's value."}, "rates": {"about": "Each is log₁₀ of a rate in s⁻¹, as ν exp(−E/kT) with that functional's energy. ν is 4.1 THz, the frequency in a sine-shaped well of the limiting hop's r²SCAN height, length and mass. That leaves out the entropy and the number of equivalent hops, which can add two or more decades, and an error of 0.1 eV is 0.75 decades at 400 °C.", "one pair's passages over the highest saddle": {"100 °C": {"r²SCAN": -37.9, "PBEsol": -35.6, "RPBE": -30.2, "optB86b-vdW": -32.2}, "400 °C": {"r²SCAN": -15.4, "PBEsol": -14.1, "RPBE": -11.1, "optB86b-vdW": -12.2}, "800 °C": {"r²SCAN": -5.0, "PBEsol": -4.2, "RPBE": -2.3, "optB86b-vdW": -3.0}}}, "the lowest form, in r²SCAN": {"form": "The guest is on a site of Al, 0.23 Å from its centre. Empty or shared site: Rh (2.3 Å from the guest). An atom of Al (2.8 Å from the guest) stands on a site of Rh.", "guest's nearest atoms' distances, Å": {"Rh": [2.59, 2.6, 2.6, 2.7, 2.7, 2.78], "Al": [2.75, 2.87, 2.87, 2.88, 3.13, 3.17, 3.18]}, "guest's Bader charge, e": 0.26, "guest's Bader volume, Å³": 17.6, "guest's moment, μB": 0.0, "relaxation volume, Å³": 6.6, "atoms around the guest (x y z from it, Å)": "Rh -1.39 1.70 -1.39; Rh 1.72 -1.40 -1.37; Rh -1.37 -1.40 1.72; Rh -1.38 1.64 1.64; Rh 1.64 1.64 -1.38; Al 1.67 -1.41 1.67; Rh 1.63 1.56 1.63; Al 0.11 0.10 -2.87; Al -2.87 0.10 0.11; Al 0.06 -2.88 0.06; Al 0.14 3.12 0.14; Al 3.17 0.16 0.09; Al 0.09 0.16 3.17"}, "the highest saddle, in r²SCAN": {"on a hop in which": "an atom of Rh moves 3.05 Å", "that atom's nearest atoms' distances, Å": {"Al": [2.29, 2.29, 2.39, 2.39], "Sn": [2.97]}, "guest's nearest atoms' distances, Å": {"Al": [2.7, 2.7, 2.71, 2.71, 2.74, 2.74, 2.81, 2.81], "Rh": [2.83, 2.97, 3.02, 3.05, 3.05, 3.05]}, "guest's Bader charge, e": -0.72, "guest's Bader volume, Å³": 21.4, "guest's moment, μB": 0.0, "relaxation volume, Å³": 14.7, "atoms around the guest (x y z from it, Å)": "Al -1.55 -1.65 1.48; Al 1.55 -1.65 1.48; Al -1.86 1.48 1.29; Al 1.86 1.48 1.30; Al 1.60 1.46 -1.67; Al -1.60 1.46 -1.67; Al 1.56 -1.66 -1.65; Al -1.56 -1.66 -1.65; Rh 0.00 2.82 -0.11; Rh -0.01 1.38 2.63; Rh 0.00 -0.11 -3.01; Rh 3.04 -0.14 -0.14; Rh -3.04 -0.14 -0.14; Rh 0.00 -3.05 -0.10"}, "path": {"about": "Energies here are r²SCAN's with the quicker settings, over form A, which is the lowest with the final ones. These hops can be repeated without end, and each round advances the guest by 2.98 Å along [0 0 1] on average.", "forms": {"A": {"energy, eV": 0.0, "form": "The guest is on a site of Al, 0.23 Å from its centre. Empty or shared site: Rh (2.3 Å from the guest). An atom of Al (2.8 Å from the guest) stands on a site of Rh."}, "B": {"energy, eV": 0.34, "form": "The guest is on a site of Rh, 0.08 Å from its centre. Empty site: Rh (4.1 Å from the guest)."}, "C": {"energy, eV": 0.32, "form": "The guest is on a site of Rh, 0.0 Å from its centre. Empty site: Rh (3.0 Å from the guest)."}}, "hops": [{"from": "A", "to": "B", "in which": "an atom of Al moves 2.45 Å and the guest moves 2.29 Å", "top, eV": 1.2}, {"from": "B", "to": "C", "in which": "an atom of Rh moves 3.05 Å", "top, eV": 3.64}, {"from": "C", "to": "B", "in which": "an atom of Rh moves 3.05 Å", "top, eV": 3.64}, {"from": "B", "to": "A", "in which": "an atom of Al moves 2.45 Å and the guest moves 2.29 Å", "top, eV": 1.2}, {"from": "A", "to": "A", "in which": "an atom of Al moves 2.53 Å and an atom of Al moves 2.53 Å", "top, eV": 1.81}]}, "notes_on_the_results": {"doubts": ["In r²SCAN the guest and a vacancy on the Rh sites still attract by 0.33 eV when 5.16 Å apart. If that comes from the cell's size, that site's solution, binding and activation energies are off by up to as much.", "A host atom's hop limits the path, and atoms can take wrong sites well under its top. Cycles with two host atoms on wrong sites weren't tried, so the barrier is an upper bound.", "The host's atoms are arranged otherwise in the lowest pair than round the lone vacancy. The other methods take r²SCAN's choice for each, which may itself make their binding energies differ."]}, "run_times": ["r²SCAN relaxation of the perfect supercell, in our DFT code (108 atoms): 87 s on 16 vCPUs (AMD EPYC).", "r²SCAN single points at the full cutoff, on the fine mesh with a search for lower electronic states, and on the coarse mesh, in our DFT code, 8 runs (107 to 108 atoms): 40 to 45 s each on one H100.", "single points in PBEsol, RPBE, optB86b-vdW, in our DFT code, 4 runs (107 to 108 atoms): 10 to 25 s each on one H100.", "relaxations of a reference crystal or molecule in each functional, in our DFT code, 8 runs (1 to 4 atoms): 5 to 54 s each on 8 vCPUs (AMD EPYC).", "a search for forms and paths with the learned potential PET-OMat-S 1.0, which only proposes structures (107 atoms): 263 s on 8 vCPUs (AMD EPYC).", "a stretch of the search for the lowest path, which is many r²SCAN relaxations and elastic bands, in our DFT code (107 atoms): 88 s on one H100.", "a search for single sites' forms with the learned potential PET-OMat-S 1.0, which only proposes structures, 2 runs (107 to 108 atoms): 49 to 233 s each on 4 vCPUs (AMD EPYC).", "r²SCAN relaxations of one site, in our DFT code, 2 runs (107 to 108 atoms): 32 to 43 s each on 8 vCPUs (AMD EPYC, Intel Xeon 6975P-C)."]}